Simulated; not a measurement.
{"formula": "K2PdF8", "space_group": "C2/m", "property": "band gap", "method": {"name": "HSE06, without phonons or spin–orbit coupling", "program": "dft", "known_error": "In our one test on a magnet of a 4d or 5d metal HSE06's gap was about 2 eV wider than the measured one, and in 44 magnetic insulators of 3d metals it missed by 0.7 eV on average."}, "notes": ["Whether the gap is direct is judged in the zone of the magnetic cell, which is twice as large as the crystal's primitive cell and folds its bands.", "The remaining notes are on the crystal's structure and ground state.", "Without a U, r²SCAN can turn an insulating oxide or halide with moments into a metal.", "r²SCAN can give a metal moments that are too large, or that the real one lacks, and can choose the wrong order."], "caution": "The crystal's structure or ground state is in some doubt; see the notes after the results.", "structure": {"cell": {"a": 10.989, "b": 7.882, "c": 4.928, "beta": 114.51}, "sites": [["K", "4i", 0.3248, 0, 0.6925], ["Pd", "2a", 0, 0, 0], ["F", "4i", 0.0992, 0, 0.7716], ["F", "4i", 0.4313, 0, 0.3003], ["F", "8j", 0.1163, 0.1676, 0.249]], "relaxed_in": "r²SCAN", "starting_structure": "a calculated one from the Alexandria database"}, "values": {"band_gap_eV": 0.21, "gap_type": "direct", "least_direct_gap_eV": 0.21, "sizes_of_the_largest_moments_within_atomic_spheres_μB": {"F": 0.48, "Pd": 0.43}}, "ground_state": {"method": "r²SCAN", "program": "dft", "energy_above_hull_meV_per_atom": 99, "band_gap_eV": 0.0, "magnetic_order": "antiferromagnetic", "kind_of_order_is_decided_in_this_method": false}, "notes_on_the_results": {"notes": ["The remaining notes are on the crystal's structure and ground state.", "Started from a learned potential's guess instead, DFT relaxes the crystal into another form, with space group C2/m and 16.12 Å³ per atom, which is 74 meV per atom lower, and which the energy above the hull doesn't count.", "The ground state's Fermi level lies about 0.2 eV below a gap of about 2.2 eV, with 2 holes between them for every 22 atoms."]}, "run_times": {"this_property": ["HSE06 single point with band energies, 2 runs (22 atoms, 54 k-points, spin-polarised): 67 s (bands at 5 k-points) and 77 s (bands at 11 k-points) on 32 vCPUs (Intel Xeon).", "PBEsol+U single point (22 atoms, 12 k-points, spin-polarised): 18 s on 4 vCPUs (Intel Xeon).", "HSE06 single point (22 atoms, 54 k-points, spin-polarised): 50 s on 32 vCPUs (Intel Xeon).", "Together these used 1.7 vCPU-hours."]}}